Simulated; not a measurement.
{"formula": "VFeB", "space_group": "P-62m", "property": "surface energy and work function", "of": {"face": "(1 1 -2 1)", "terminations": ["FeB, with V at 0.37 Å beneath it as cut", "2 B, with 2 V at 0.18 Å beneath it as cut"]}, "method": {"name": "r²SCAN on a slab", "program": "dft", "known_error": "In our r²SCAN tests on four faces of Fe and Ni, work functions were 0.25 to 1.0 eV too low, and Fe's mean surface energy matched measurement; other magnets' are untested."}, "notes": ["The slab was started in the crystal's magnetic order, and no other was tried at the face.", "The surface stress is rough: in our test on one face of a metal, it went from 0.8 to 1.9 N/m with the mesh and the thickness.", "The moments are sizes, for each element's outermost atoms, however deep those lie. Each is within a sphere whose radius is about 0.4 of its atom's shortest bond, so a change in that bond at the face changes the value by that alone.", "The slab's two sides differ, so its energy and stress are their means, and any pair of numbers is in the order of the terminations.", "The slab is bare and stoichiometric. A learned potential (PET-OMat) chose its cut and starting positions, from which r²SCAN relaxed it, with its middle held. A reconstruction may have been missed, and no other thickness was tried.", "The remaining notes are on the crystal's structure and ground state.", "r²SCAN puts the magnetic metals Cr, Fe and Co too low in energy beside many of their compounds, so one that has been made can seem unstable, most of all where that element is among its competing phases.", "A non-collinear magnetic order, of which none was calculated, may be lower.", "r²SCAN can give a metal moments that are too large, or that the real one lacks, and can choose the wrong order."], "structure": {"cell": {"a": 5.758, "c": 2.974}, "sites": [["V", "3f", 0.4106, 0, 0], ["Fe", "3g", 0.7497, 0, 0.5], ["B", "1a", 0, 0, 0], ["B", "2d", "1/3", "2/3", 0.5]], "relaxed_in": "r²SCAN", "starting_structure": "a guess, made by putting other elements into another crystal's structure, and relaxing or resizing it with learned potentials", "slab": {"atoms": 90, "thickness_A": 10.3, "surface_cell": {"a": 8.28, "b": 9.97, "gamma": 90.0}}}, "values": {"mean_surface_energy_J_per_m2": 3.22, "work_function_eV": [4.65, 4.7], "mean_tensile_surface_stress_averaged_over_directions_N_per_m": 1.8, "outer_atoms_move_out_from_slab_middle_A": [{"Fe": -0.04, "B": -0.04}, {"B": -0.14}], "moment_within_spheres_of_topmost_atoms_μB": [{"Fe": 2.2}, {"Fe": 1.98}], "their_moment_within_spheres_in_the_crystal_μB": [{"Fe": 1.52}, {"Fe": 1.42}]}, "ground_state": {"method": "r²SCAN", "program": "dft", "energy_above_hull_meV_per_atom": 111, "magnetic_order": "antiferromagnetic"}, "notes_on_the_results": {"notes": ["The cut breaks 21.8 V–Fe (2.45 to 2.55 Å), 17.0 V–B (2.29 to 2.36 Å), 17.0 V–V (2.97 to 3.02 Å), 12.1 Fe–B (2.07 to 2.19 Å) and 4.8 Fe–Fe (2.50 Å) bonds per nm², for the two new faces together."]}, "run_times": {"this_property": ["The learned potential PET-OMat, first guess at the structure, which DFT may not use (18 atoms): 12 s on 4 vCPUs (Intel Xeon).", "The learned potential PET-OMat, screening and relaxations of candidate slabs, 4 runs: from 32 s (at most 96 atoms, 1 face) to 3.1 min (at most 96 atoms, 7 faces) on 16 vCPUs, summing to 8.4 min.", "r²SCAN relaxation in a fixed cell, 3 runs (spin-polarised, cell with vacuum, 6 steps): from 3.6 min (36 atoms, 91 k-points) to 6.8 min (90 atoms, 20 k-points) on 16 vCPUs (Intel Xeon), summing to 15 min.", "r²SCAN single point, 6 runs (spin-polarised): from 88 s (18 atoms, 1,330 k-points) to 11 min (72 atoms, 60 k-points, cell with vacuum) on 16 vCPUs, summing to 21 min.", "Together these used 12 vCPU-hours.", "These runs were for 3 cuts of its faces together."]}}